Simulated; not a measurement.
{"formula": "NiSi3", "space_group": "P2_1/m", "property": "orbital make-up of the electronic states", "method": {"name": "r²SCAN, with Löwdin's projections of the states", "program": "our DFT code", "known_error": "In our tests on 61 crystals, our DFT code and VASP agreed within 0.05 eV on a centre and 1 point on a share nine times in ten, but another choice of orbitals often changes a share by 10 to 60% of itself, and typically moves a centre by 0.1 eV, or by 0.3 for an early metal's d and 0.7 for a metal's p."}, "notes": ["Our DFT code projects the states on free atoms' orbitals, made orthogonal by Löwdin's method, and our own script averages over energy, so counts and shares are approximate.", "A shell's centre is the mean energy of the middle 80% of its filled states, over all its element's atoms, and its marks are the means around their 10% and 90% points. Its count includes its share of the bonds, so a formally empty shell has one too.", "Energies are from the Fermi level, and states are counted down to −12 eV, or −17 for Si 3p. A shell may have gaps between its marks, so its centre is a mean and needn't be a level. Weight in a distant band can pull a mark far out, and the centre too.", "Densities of states are of both spins, and are converged to about 5%, except beside narrow peaks and in dips. Those at the Fermi level are averaged over about 0.1 eV, so beside a steep edge they take in its tail.", "The rest of the states lies in shells that aren't named, such as most elements' outer s, or in no orbital, as between the atoms. Most metals' empty p shells aren't projected on, so their neighbours' counts and shares take in part of that weight."], "structure": {"cell": {"a": 3.809, "b": 3.772, "c": 7.785, "beta": 90.14}, "sites": [["Ni", "2e", 0.2475, 0.25, 0.1777], ["Si", "2e", 0.6822, 0.25, 0.6514], ["Si", "2e", 0.7508, 0.25, 0.0001], ["Si", "2e", 0.761, 0.25, 0.3486]], "relaxed_in": "r²SCAN", "starting_structure": "a calculated one from the Alexandria database"}, "values": {"filled_shells": {"Ni 3d": {"electrons_per_atom": 8.8, "centre_eV": -3.89, "lower_mark_eV": -5.8, "upper_mark_eV": -2.3}, "Si 3p": {"electrons_per_atom": 2.8, "centre_eV": -5.04, "lower_mark_eV": -10.2, "upper_mark_eV": -1.5}}, "states_at_the_fermi_level_per_eV_per_atom": 0.28, "mean_states_per_eV_per_atom_in_ranges_from_the_fermi_level": {"−1.5 to 0 eV": 0.25, "−0.3 to 0 eV": 0.29, "0 to 0.3 eV": 0.28, "0 to 1.5 eV": 0.36}, "shares_at_the_fermi_level_percent": {"Si 3p": 42, "Ni 3d": 28, "the rest": 31}, "states_at_the_fermi_level_per_eV_per_atom_of_its_element": {"Ni 3d": 0.31, "Si 3p": 0.16}}, "ground_state": {"method": "r²SCAN", "program": "our DFT code", "energy_above_hull_meV_per_atom": 127, "magnetic_order": "none"}, "notes_on_the_results": {"notes": ["Within 1.5 eV of the Fermi level the density of states, per eV and atom and averaged over about 0.1 eV, is highest (0.46) at +1.15 eV. Within 1.5 eV of the Fermi level it is lowest (0.20) at −0.75 eV."]}, "run_times": {"this_property": ["Our DFT code, r²SCAN single point with density of states (8 atoms, 450 k-points, 2,601-point k-mesh for the density of states): 19 s on 16 vCPUs (AMD EPYC)."]}}